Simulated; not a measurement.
{"formula": "NbFeAl2", "space_group": "P4/mmm", "property": "altermagnetism and spin splitting", "method": {"name": "r²SCAN", "program": "dft", "known_error": "Its classing of a given order agreed with a second analysis for all 137 antiferromagnets in our tests, so it is as sure as the calculated order and structure."}, "notes": ["In the calculated order, spins are opposed in all of the Fe–Fe pairs at 2.89 Å and in none at 4.09 Å. The real crystal's pattern can be another.", "The remaining notes are on the crystal's structure and ground state.", "r²SCAN puts the magnetic metals Cr, Fe and Co too low in energy beside many of their compounds, so one that has been made can seem unstable, most of all where that element is among its competing phases.", "r²SCAN can give a metal moments that are too large, or that the real one lacks, and can choose the wrong order."], "structure": {"cell": {"a": 2.89, "c": 6.821}, "sites": [["Nb", "1a", 0, 0, 0], ["Fe", "1b", 0, 0, 0.5], ["Al", "2h", 0.5, 0.5, 0.2995]], "relaxed_in": "r²SCAN", "starting_structure": "a calculated one from the Alexandria database"}, "values": {"is_altermagnet": false, "largest_spin_moment_within_a_sphere_μB": 1.22}, "ground_state": {"method": "r²SCAN", "program": "dft", "energy_above_hull_meV_per_atom": 103, "magnetic_order": "antiferromagnetic"}, "notes_on_the_results": {"notes": ["It isn't an altermagnet, since a translation takes one spin's atoms to the other's, which makes the two spins' bands the same at every k-point. None of the orders that were searched is one."]}}